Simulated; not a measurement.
{"formula": "SrCrNiAs2", "space_group": "I-4m2", "property": "magnetic moments under pressure", "method": {"name": "r²SCAN, from cells of slightly less and more volume with the shape and atoms relaxed, at 0 K", "program": "dft", "known_error": "In our tests of r²SCAN on three strongly magnetic metals, the net moment's fall with pressure was within 12% of the measured one in two of them, but three times too small in YFe₂, and in 29 crystals whose d ln m/d ln V was 1 or more, another meta-GGA found no magnetic order in half, and typically differed by a factor of two in the rest."}, "notes": ["The remaining notes are on the crystal's structure and ground state.", "r²SCAN can give a metal moments that are too large, or that the real one lacks, and can choose the wrong order."], "values": {"log_moment_slope_with_log_volume": 1.07, "hydrostatic_bulk_modulus_GPa": 66.7}, "structure": {"cell": {"a": 3.943, "c": 12.622}, "sites": [["Sr", "2a", 0, 0, 0], ["Cr", "2c", 0, 0.5, 0.25], ["Ni", "2d", 0, 0.5, 0.75], ["As", "4e", 0, 0, 0.3609]], "relaxed_in": "r²SCAN", "starting_structure": "a calculated one from the Alexandria database"}, "ground_state": {"method": "r²SCAN", "program": "dft", "energy_above_hull_meV_per_atom": 0, "magnetic_order": "ferrimagnetic"}, "notes_on_the_results": {"notes": ["With 2% less and more volume (steps of 0.02 in ln V), and the shape and atoms relaxed, in the same magnetic order, the pressure changes by +1.39 and −1.28 GPa, which is a bulk modulus of 66.7 GPa. Each 1% of volume changes a by 0.27% and c by 0.47%.", "The integral of the spin density's size, which is 0.86 μB per atom, changes by −2.17% when squeezed and by +2.11% when stretched, so d ln m/d ln V is 1.07. The net moment changes by +0.001 and 0.000 μB per formula unit."]}, "run_times": {"this_property": ["r²SCAN relaxation in a fixed cell, 5 runs (5 atoms, 972 k-points, spin-polarised): from 12 s (1 step) to 27 s (2 steps) on 16 vCPUs (Intel Xeon), summing to 1.8 min."]}}